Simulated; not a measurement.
{"formula": "Sn3(PO4)F3", "space_group": "R3", "property": "band gap under pressure", "method": {"name": "r²SCAN, from cells of slightly less and more volume with the shape and atoms relaxed, at 0 K", "program": "dft", "known_error": "In our tests of r²SCAN on nine mostly stiff crystals without moments, the gap's dE/d ln V was on average 1.0 eV from the measured one and its dE/dP 7 meV per GPa, though a soft crystal's error per GPa can be many times that."}, "notes": ["The slopes leave out spin–orbit coupling, which can change them.", "The remaining notes are on the crystal's structure and ground state.", "The gap in r²SCAN is typically 20 to 30% too narrow, by our tests."], "caution": "Some of these results are doubtful; see the notes after them.", "structure": {"cell": {"a": 11.954, "c": 4.64}, "sites": [["Sn", "9b", 0.0961, 0.5487, 0], ["P", "3a", 0, 0, 0.8363], ["O", "3a", 0, 0, 0.5009], ["O", "9b", 0.0851, 0.9445, 0.9358], ["F", "9b", 0.1317, 0.3967, 0.0547]], "relaxed_in": "r²SCAN", "starting_structure": "a measured one from the Crystallography Open Database"}, "values": {"gap_slope_with_pressure_meV_per_GPa": -51.7, "gap_slope_with_log_volume_eV": 0.9, "least_direct_gap_slope_with_log_volume_eV": 2.79, "hydrostatic_bulk_modulus_GPa": 17.3}, "ground_state": {"method": "r²SCAN", "program": "dft", "energy_above_hull_meV_per_atom": 0, "band_gap_eV": 4.28, "band_gap_with_spin_orbit_eV": 4.24, "magnetic_order": "none"}, "notes_on_the_results": {"notes": ["With 2% less and more volume (steps of 0.02 in ln V), and the shape and atoms relaxed, the pressure changes by +0.37 and −0.32 GPa, which is a bulk modulus of 17.3 GPa. Each 1% of volume changes a by 0.41% and c by 0.18%.", "The r²SCAN gap changes by −19 meV when squeezed and by +17 meV when stretched, so dE/d ln V is 0.90 eV and dE/dP is −51.7 meV per GPa.", "The least direct gap changes by −58 meV when squeezed and by +54 meV when stretched, so its dE/d ln V is 2.79 eV and its dE/dP is −161.2 meV per GPa.", "A slope of under 1 eV in the volume is within the method's error, so even its sign is unsure."]}, "run_times": {"this_property": ["r²SCAN relaxation in a fixed cell, 5 runs (11 atoms, 200 k-points): from 14 s (3 steps) to 34 s (7 steps) on 16 vCPUs (AMD EPYC), summing to 2.0 min.", "r²SCAN single point with band energies, 3 runs (11 atoms, 54 k-points): from 8 s (bands at 36 k-points) to 15 s (bands at 35 k-points) on 4 vCPUs (AMD EPYC), summing to 37 s.", "Together these used 34 vCPU-minutes."]}}